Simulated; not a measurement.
{"formula": "Zr6C5", "space_group": "C2/m", "property": "Bader charges", "method": {"name": "r²SCAN, with Bader's analysis of the density", "program": "our DFT code", "known_error": "In our tests on over 100 crystals, our DFT code's and VASP's mean charges of an element differed by 0.01 e in the median, and by about 0.3 e at most, in perchlorates, where our DFT code's match a calculation with all the electrons."}, "notes": ["Sites are numbered by element in the order of the structure's list, and are given only where an element's atoms differ by 0.05 e or more.", "A Bader charge is not an oxidation state: in a salt it's usually smaller, and in an alloy it also counts how the atoms share the space.", "Our own script averages the atoms' charges, and gives any maximum of the density on a bond between two like atoms of a non-metal or metalloid to those atoms.", "Electrons between the atoms, as in an electride, count as an atom's unless the density has a maximum there."], "structure": {"cell": {"a": 5.786, "b": 10.001, "c": 5.786, "beta": 109.57}, "sites": [["Zr", "4i", 0.2385, 0, 0.7621], ["Zr", "8j", 0.2404, 0.1742, 0.2459], ["C", "2a", 0, 0, 0], ["C", "4g", 0, 0.3314, 0], ["C", "4h", 0, 0.1667, 0.5]], "relaxed_in": "r²SCAN", "starting_structure": "a calculated one from the Alexandria database"}, "values": {"mean_charges_e": {"Zr": 1.76, "C": -2.11}, "charges_of_unlike_sites_e": {"Zr1": 1.8, "Zr2": 1.74}, "mean_basin_volumes_Å3": {"Zr": 13.7, "C": 15.1}}, "ground_state": {"method": "r²SCAN", "program": "our DFT code", "energy_above_hull_meV_per_atom": 0, "magnetic_order": "none"}, "run_times": {"this_property": ["Our DFT code, r²SCAN single point with Bader charges (11 atoms, 576 k-points): 9 s on 16 vCPUs (AMD EPYC)."]}}